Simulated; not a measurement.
{"series": "Atoms on a site of Pt, in monolayer PtSe₂", "what_changes": "what is put in", "about": "These values are gathered from the members' own records, and the series may have further members that aren't given here. A pair of members is compared in the methods that have both. The methods disagree on it if two put it in opposite orders, each by more than any stated margin, and it's otherwise too close to tell if one is within that margin. Signs are counted likewise. A percentage is null where the mean size is within the margin. Agreement between methods doesn't show that they're right.", "quantities": [{"quantity": "the neutral defect's formation energy, with every element from its own phase, in eV", "methods_and_checks": ["Plane-wave DFT, of single defects or pairs in free-standing monolayers, in cells of 72 to 252 sites at Γ, with no spin–orbit coupling. Each charge's lowest shape and spin was searched for, and charged cells are corrected to a lone defect. HSE06, r²SCAN+rVV10 and rev-vdW-DF2 are relaxed on their own lattices. The screened hybrid, whose exact exchange follows the sheet's screening, is a single point on HSE06's structure. X_Y is X on a site of Y, v a vacancy, ad an adatom and i an interstitial. The levels missed their lab check, by about 15% of the gap against 12 that were measured on substrates, and ordered those no better than chance. HSE06's type of doping was right in 24 of 26 cases. No formation energy was checked against a measurement."], "members": [{"member": "v_Pt", "note": "Its reservoir is a metal that HSE06 suits poorly. The defect overlaps its images, so this value depends on the cell's size. In r²SCAN+rVV10 it moves by +0.12 eV from Γ to the zone's boundary.", "HSE06": 3.83, "r²SCAN+rVV10": 3.5, "rev-vdW-DF2": 3.13}, {"member": "Li_Pt", "note": "Its reservoir is a metal that HSE06 suits poorly. The defect overlaps its images, so this value depends on the cell's size. In r²SCAN+rVV10 it moves by +0.15 eV from Γ to the zone's boundary.", "HSE06": 2.05, "r²SCAN+rVV10": 1.57, "rev-vdW-DF2": 1.32}, {"member": "Na_Pt", "note": "Its reservoir is a metal that HSE06 suits poorly. The defect overlaps its images, so this value depends on the cell's size. In r²SCAN+rVV10 it moves by +0.28 eV from Γ to the zone's boundary.", "HSE06": 2.7, "r²SCAN+rVV10": 1.64, "rev-vdW-DF2": 1.38}, {"member": "Mg_Pt", "note": "Its reservoir is a metal that HSE06 suits poorly. The defect overlaps its images, so this value depends on the cell's size. In r²SCAN+rVV10 it moves by +0.17 eV from Γ to the zone's boundary.", "HSE06": 0.74, "r²SCAN+rVV10": 0.03, "rev-vdW-DF2": -0.04}, {"member": "Al_Pt", "note": "Its reservoir is a metal that HSE06 suits poorly. The defect overlaps its images, so this value depends on the cell's size. In r²SCAN+rVV10 it moves by +0.14 eV from Γ to the zone's boundary.", "HSE06": -0.24, "r²SCAN+rVV10": -0.64, "rev-vdW-DF2": -0.66}, {"member": "Si_Pt", "note": "Its reservoir is a metal that HSE06 suits poorly.", "HSE06": -0.19, "r²SCAN+rVV10": -0.5, "rev-vdW-DF2": -0.45}, {"member": "P_Pt", "note": "Its reservoir is a metal that HSE06 suits poorly. The defect overlaps its images, so this value depends on the cell's size. In r²SCAN+rVV10 it moves by +0.15 eV from Γ to the zone's boundary.", "HSE06": 1.73, "r²SCAN+rVV10": 1.24, "rev-vdW-DF2": 1.07}, {"member": "Ca_Pt", "note": "Its reservoir is a metal that HSE06 suits poorly. The defect overlaps its images, so this value depends on the cell's size. In r²SCAN+rVV10 it moves by +0.17 eV from Γ to the zone's boundary.", "HSE06": -0.47, "r²SCAN+rVV10": -1.35, "rev-vdW-DF2": -1.39}, {"member": "Sc_Pt", "note": "Its reservoir is a metal that HSE06 suits poorly.", "HSE06": -2.19, "r²SCAN+rVV10": -2.65, "rev-vdW-DF2": -2.39}, {"member": "Ti_Pt", "note": "Its reservoir is a metal that HSE06 suits poorly.", "HSE06": -1.84, "r²SCAN+rVV10": -2.12, "rev-vdW-DF2": -1.85}, {"member": "V_Pt", "note": "Its reservoir is a metal that HSE06 suits poorly.", "HSE06": -0.73, "r²SCAN+rVV10": -0.69, "rev-vdW-DF2": -0.32}, {"member": "Cr_Pt", "note": "Its reservoir is a metal that HSE06 suits poorly. ", "HSE06": 0.14, "r²SCAN+rVV10": -0.16, "rev-vdW-DF2": 0.33}, {"member": "Mn_Pt", "note": "Its reservoir is a metal that HSE06 suits poorly.", "HSE06": -0.16, "r²SCAN+rVV10": -0.69, "rev-vdW-DF2": -0.02}, {"member": "Fe_Pt", "note": "Its reservoir is a metal that HSE06 suits poorly.", "HSE06": 0.98, "r²SCAN+rVV10": 0.79, "rev-vdW-DF2": 0.82}, {"member": "Co_Pt", "note": "Its reservoir is a metal that HSE06 suits poorly.", "HSE06": 1.07, "r²SCAN+rVV10": 0.94, "rev-vdW-DF2": 0.88}, {"member": "Ni_Pt", "note": "Its reservoir is a metal that HSE06 suits poorly.", "HSE06": 0.91, "r²SCAN+rVV10": 0.53, "rev-vdW-DF2": 0.49}, {"member": "Cu_Pt", "note": "Its reservoir is a metal that HSE06 suits poorly.", "HSE06": 2.51, "r²SCAN+rVV10": 1.89, "rev-vdW-DF2": 1.77}, {"member": "Zn_Pt", "note": "Its reservoir is a metal that HSE06 suits poorly. At the charge 0, r²SCAN+rVV10 has another shape or spin than HSE06, and rev-vdW-DF2 starts from that.", "HSE06": 1.84, "r²SCAN+rVV10": 1.42, "rev-vdW-DF2": 1.33}, {"member": "Ga_Pt", "note": "Its reservoir is a metal that HSE06 suits poorly. The defect overlaps its images, so this value depends on the cell's size. In r²SCAN+rVV10 it moves by +0.13 eV from Γ to the zone's boundary.", "HSE06": 0.73, "r²SCAN+rVV10": 0.35, "rev-vdW-DF2": 0.32}, {"member": "Ge_Pt", "note": "Its reservoir is a metal that HSE06 suits poorly. The defect overlaps its images, so this value depends on the cell's size. In r²SCAN+rVV10 it moves by +0.13 eV from Γ to the zone's boundary.", "HSE06": 0.42, "r²SCAN+rVV10": 0.06, "rev-vdW-DF2": 0.01}, {"member": "As_Pt", "note": "Its reservoir is a metal that HSE06 suits poorly. The defect overlaps its images, so this value depends on the cell's size. In r²SCAN+rVV10 it moves by +0.17 eV from Γ to the zone's boundary.", "HSE06": 1.52, "r²SCAN+rVV10": 1.08, "rev-vdW-DF2": 0.93}, {"member": "Se_Pt", "note": "Its reservoir is a metal that HSE06 suits poorly. The defect overlaps its images, so this value depends on the cell's size. In r²SCAN+rVV10 it moves by +0.21 eV from Γ to the zone's boundary.", "HSE06": 2.35, "r²SCAN+rVV10": 1.78, "rev-vdW-DF2": 1.44}, {"member": "Y_Pt", "note": "Its reservoir is a metal that HSE06 suits poorly.", "HSE06": -2.44, "r²SCAN+rVV10": -2.95, "rev-vdW-DF2": -2.69}, {"member": "Zr_Pt", "note": "Its reservoir is a metal that HSE06 suits poorly.", "HSE06": -2.56, "r²SCAN+rVV10": -2.85, "rev-vdW-DF2": -2.49}, {"member": "Nb_Pt", "note": "Its reservoir is a metal that HSE06 suits poorly.", "HSE06": -0.53, "r²SCAN+rVV10": -0.75, "rev-vdW-DF2": -0.51}, {"member": "Mo_Pt", "note": "Its reservoir is a metal that HSE06 suits poorly.", "HSE06": 0.81, "r²SCAN+rVV10": 0.62, "rev-vdW-DF2": 0.94}, {"member": "Ru_Pt", "note": "Its reservoir is a metal that HSE06 suits poorly.", "HSE06": 1.18, "r²SCAN+rVV10": 1.22, "rev-vdW-DF2": 1.38}, {"member": "Rh_Pt", "note": "Its reservoir is a metal that HSE06 suits poorly.", "HSE06": 0.54, "r²SCAN+rVV10": 0.6, "rev-vdW-DF2": 0.6}, {"member": "Pd_Pt", "note": "Its reservoir is a metal that HSE06 suits poorly.", "HSE06": 0.63, "r²SCAN+rVV10": 0.47, "rev-vdW-DF2": 0.39}, {"member": "Ag_Pt", "note": "Its reservoir is a metal that HSE06 suits poorly.", "HSE06": 3.04, "r²SCAN+rVV10": 2.41, "rev-vdW-DF2": 2.19}, {"member": "Cd_Pt", "note": "Its reservoir is a metal that HSE06 suits poorly.", "HSE06": 2.16, "r²SCAN+rVV10": 1.63, "rev-vdW-DF2": 1.56}, {"member": "In_Pt", "note": "Its reservoir is a metal that HSE06 suits poorly. The defect overlaps its images, so this value depends on the cell's size. In r²SCAN+rVV10 it moves by +0.20 eV from Γ to the zone's boundary.", "HSE06": 0.89, "r²SCAN+rVV10": 0.32, "rev-vdW-DF2": 0.44}, {"member": "Sn_Pt", "note": "Its reservoir is a metal that HSE06 suits poorly. The defect overlaps its images, so this value depends on the cell's size. In r²SCAN+rVV10 it moves by +0.14 eV from Γ to the zone's boundary.", "HSE06": 0.0, "r²SCAN+rVV10": -0.41, "rev-vdW-DF2": -0.33}, {"member": "Sb_Pt", "note": "Its reservoir is a metal that HSE06 suits poorly. The defect overlaps its images, so this value depends on the cell's size. In r²SCAN+rVV10 it moves by +0.18 eV from Γ to the zone's boundary.", "HSE06": 1.22, "r²SCAN+rVV10": 0.79, "rev-vdW-DF2": 0.72}, {"member": "La_Pt", "note": "Its reservoir is a metal that HSE06 suits poorly.", "HSE06": -2.28, "r²SCAN+rVV10": -2.82, "rev-vdW-DF2": -2.65}, {"member": "Lu_Pt", "note": "Its reservoir is a metal that HSE06 suits poorly.", "HSE06": -2.32, "r²SCAN+rVV10": -2.85, "rev-vdW-DF2": -2.54}, {"member": "Hf_Pt", "note": "Its reservoir is a metal that HSE06 suits poorly.", "HSE06": -2.56, "r²SCAN+rVV10": -2.81, "rev-vdW-DF2": -2.45}, {"member": "Ta_Pt", "note": "Its reservoir is a metal that HSE06 suits poorly.", "HSE06": -0.34, "r²SCAN+rVV10": -0.57, "rev-vdW-DF2": -0.43}, {"member": "W_Pt", "note": "Its reservoir is a metal that HSE06 suits poorly.", "HSE06": 1.47, "r²SCAN+rVV10": 1.29, "rev-vdW-DF2": 1.43}, {"member": "Re_Pt", "note": "Its reservoir is a metal that HSE06 suits poorly.", "HSE06": 1.34, "r²SCAN+rVV10": 1.35, "rev-vdW-DF2": 1.74}, {"member": "Os_Pt", "note": "Its reservoir is a metal that HSE06 suits poorly.", "HSE06": 1.88, "r²SCAN+rVV10": 1.86, "rev-vdW-DF2": 1.96}, {"member": "Ir_Pt", "note": "Its reservoir is a metal that HSE06 suits poorly.", "HSE06": 0.91, "r²SCAN+rVV10": 0.91, "rev-vdW-DF2": 0.89}, {"member": "Au_Pt", "note": "Its reservoir is a metal that HSE06 suits poorly.", "HSE06": 2.36, "r²SCAN+rVV10": 1.94, "rev-vdW-DF2": 1.74}, {"member": "Pb_Pt", "note": "Its reservoir is a metal that HSE06 suits poorly. The defect overlaps its images, so this value depends on the cell's size. In r²SCAN+rVV10 it moves by +0.16 eV from Γ to the zone's boundary.", "HSE06": 1.11, "r²SCAN+rVV10": 0.62, "rev-vdW-DF2": 0.66}, {"member": "Bi_Pt", "note": "Its reservoir is a metal that HSE06 suits poorly. The defect overlaps its images, so this value depends on the cell's size. In r²SCAN+rVV10 it moves by +0.19 eV from Γ to the zone's boundary.", "HSE06": 1.51, "r²SCAN+rVV10": 1.04, "rev-vdW-DF2": 0.93}], "agreement": {"margin": 0.1, "all methods": {"on_each_member's_sign": {"agree": 40, "disagree": 1, "too_close_to_tell": 4}, "on_each_pair's_order": {"agree": 858, "disagree": 53, "too_close_to_tell": 79}}, "r²SCAN+rVV10 against HSE06": {"on_each_member's_sign": {"agree": 41, "disagree": 1, "too_close_to_tell": 3}, "on_each_pair's_order": {"agree": 901, "disagree": 23, "too_close_to_tell": 66}, "mean_difference": -0.37, "mean_absolute_difference_as_percent_of_the_mean_size": 26.7, "mean_absolute_difference_in_changes_between_members_as_percent_of_their_mean_size": 14.7}, "rev-vdW-DF2 against HSE06": {"on_each_member's_sign": {"agree": 41, "disagree": 0, "too_close_to_tell": 4}, "on_each_pair's_order": {"agree": 867, "disagree": 49, "too_close_to_tell": 74}, "mean_difference": -0.314, "mean_absolute_difference_as_percent_of_the_mean_size": 28.0, "mean_absolute_difference_in_changes_between_members_as_percent_of_their_mean_size": 24.4}}}, {"quantity": "the (+1/0) level, in eV above the middle of each method's own gap", "methods_and_checks": ["Plane-wave DFT, of single defects or pairs in free-standing monolayers, in cells of 72 to 252 sites at Γ, with no spin–orbit coupling. Each charge's lowest shape and spin was searched for, and charged cells are corrected to a lone defect. HSE06, r²SCAN+rVV10 and rev-vdW-DF2 are relaxed on their own lattices. The screened hybrid, whose exact exchange follows the sheet's screening, is a single point on HSE06's structure. X_Y is X on a site of Y, v a vacancy, ad an adatom and i an interstitial. The levels missed their lab check, by about 15% of the gap against 12 that were measured on substrates, and ordered those no better than chance. HSE06's type of doping was right in 24 of 26 cases. No formation energy was checked against a measurement."], "members": [{"member": "v_Pt", "note": "HSE06's gap is 1.98 eV. The defect overlaps its images, so this value depends on the cell's size. In r²SCAN+rVV10 it moves by -0.17 eV from Γ to the zone's boundary.", "HSE06": -0.69, "screened hybrid": -0.59, "r²SCAN+rVV10": -0.57, "rev-vdW-DF2": -0.51}, {"member": "Li_Pt", "note": "HSE06's gap is 1.98 eV. At the charge +1, r²SCAN+rVV10 has another shape or spin than HSE06, and rev-vdW-DF2 starts from that.", "HSE06": -0.86, "screened hybrid": -0.78, "r²SCAN+rVV10": -0.76, "rev-vdW-DF2": -0.68}, {"member": "Na_Pt", "note": "HSE06's gap is 1.98 eV.", "HSE06": -0.88, "screened hybrid": -0.8, "r²SCAN+rVV10": -0.73, "rev-vdW-DF2": -0.6}, {"member": "Mg_Pt", "note": "HSE06's gap is 1.98 eV. At the charge +1, r²SCAN+rVV10 has another shape or spin than HSE06, and rev-vdW-DF2 starts from that.", "HSE06": -1.0, "screened hybrid": -1.15, "r²SCAN+rVV10": -0.95, "rev-vdW-DF2": -0.81}, {"member": "Al_Pt", "note": "No such level was found in or near the gap."}, {"member": "Si_Pt", "note": "No such level was found in or near the gap."}, {"member": "P_Pt", "note": "HSE06's gap is 1.98 eV.", "HSE06": 0.07, "screened hybrid": 0.06, "r²SCAN+rVV10": 0.01, "rev-vdW-DF2": -0.05}, {"member": "Ca_Pt", "note": "HSE06's gap is 1.98 eV.", "HSE06": -1.04, "screened hybrid": -0.92, "r²SCAN+rVV10": -0.83, "rev-vdW-DF2": -0.69}, {"member": "Sc_Pt", "note": "HSE06's gap is 1.98 eV.", "HSE06": -1.03, "screened hybrid": -0.91, "r²SCAN+rVV10": -0.85, "rev-vdW-DF2": -0.74}, {"member": "Ti_Pt", "note": "HSE06's gap is 1.98 eV.", "HSE06": -1.06, "screened hybrid": -0.98, "r²SCAN+rVV10": -0.96, "rev-vdW-DF2": -0.82}, {"member": "V_Pt", "note": "HSE06's gap is 1.98 eV.", "HSE06": -1.01, "screened hybrid": -0.95, "r²SCAN+rVV10": -0.85, "rev-vdW-DF2": -0.53}, {"member": "Cr_Pt", "note": "HSE06's gap is 1.98 eV. ", "HSE06": -1.13, "screened hybrid": -1.04, "r²SCAN+rVV10": -0.99, "rev-vdW-DF2": -0.79}, {"member": "Mn_Pt", "note": "HSE06's gap is 1.98 eV. The defect overlaps its images, so this value depends on the cell's size.", "HSE06": -1.18, "screened hybrid": -1.12}, {"member": "Fe_Pt", "note": "HSE06's gap is 1.98 eV.", "HSE06": -1.12, "screened hybrid": -0.94, "r²SCAN+rVV10": -0.88, "rev-vdW-DF2": -0.73}, {"member": "Co_Pt", "note": "No such level was found in or near the gap."}, {"member": "Ni_Pt", "note": "No such level was found in or near the gap."}, {"member": "Cu_Pt", "note": "HSE06's gap is 1.98 eV. At the charge +1, r²SCAN+rVV10 has another shape or spin than HSE06, and rev-vdW-DF2 starts from that.", "HSE06": -0.98, "screened hybrid": -0.98, "r²SCAN+rVV10": -0.88, "rev-vdW-DF2": -0.73}, {"member": "Zn_Pt", "note": "HSE06's gap is 1.98 eV. The defect overlaps its images, so this value depends on the cell's size. In r²SCAN+rVV10 it moves by -0.12 eV from Γ to the zone's boundary. At the charge 0, r²SCAN+rVV10 has another shape or spin than HSE06, and rev-vdW-DF2 starts from that.", "HSE06": -0.64, "screened hybrid": -0.73, "r²SCAN+rVV10": -0.81, "rev-vdW-DF2": -0.71}, {"member": "Ga_Pt", "note": "HSE06's gap is 1.98 eV. At the charge +1, r²SCAN+rVV10 has another shape or spin than HSE06, and rev-vdW-DF2 starts from that.", "HSE06": -1.14, "screened hybrid": -1.09, "r²SCAN+rVV10": -1.06, "rev-vdW-DF2": -0.93}, {"member": "Ge_Pt", "note": "No such level was found in or near the gap."}, {"member": "As_Pt", "note": "HSE06's gap is 1.98 eV.", "HSE06": -0.26, "screened hybrid": -0.24, "r²SCAN+rVV10": -0.27, "rev-vdW-DF2": -0.32}, {"member": "Se_Pt", "note": "HSE06's gap is 1.98 eV.", "HSE06": -0.77, "screened hybrid": -0.71, "r²SCAN+rVV10": -0.74, "rev-vdW-DF2": -0.75}, {"member": "Y_Pt", "note": "HSE06's gap is 1.98 eV.", "HSE06": -0.93, "screened hybrid": -0.82, "r²SCAN+rVV10": -0.76, "rev-vdW-DF2": -0.66}, {"member": "Zr_Pt", "note": "HSE06's gap is 1.98 eV.", "HSE06": -1.11, "screened hybrid": -1.03, "r²SCAN+rVV10": -0.93, "rev-vdW-DF2": -0.81}, {"member": "Nb_Pt", "note": "HSE06's gap is 1.98 eV.", "HSE06": -0.25, "screened hybrid": -0.16, "r²SCAN+rVV10": -0.14, "rev-vdW-DF2": -0.05}, {"member": "Mo_Pt", "note": "HSE06's gap is 1.98 eV.", "HSE06": -0.61, "screened hybrid": -0.5, "r²SCAN+rVV10": -0.44, "rev-vdW-DF2": -0.19}, {"member": "Ru_Pt", "note": "HSE06's gap is 1.98 eV. At the charge +1, r²SCAN+rVV10 has another shape or spin than HSE06, and rev-vdW-DF2 starts from that.", "HSE06": -1.09, "screened hybrid": -0.96, "r²SCAN+rVV10": -0.86, "rev-vdW-DF2": -0.76}, {"member": "Rh_Pt", "note": "HSE06's gap is 1.98 eV.", "HSE06": -1.17, "screened hybrid": -1.09, "r²SCAN+rVV10": -1.03, "rev-vdW-DF2": -0.9}, {"member": "Pd_Pt", "note": "No such level was found in or near the gap."}, {"member": "Ag_Pt", "note": "HSE06's gap is 1.98 eV.", "HSE06": -0.91, "screened hybrid": -0.81, "r²SCAN+rVV10": -0.78, "rev-vdW-DF2": -0.66}, {"member": "Cd_Pt", "note": "HSE06's gap is 1.98 eV. At the charge +1, r²SCAN+rVV10 has another shape or spin than HSE06, and rev-vdW-DF2 starts from that.", "HSE06": -0.81, "screened hybrid": -0.95, "r²SCAN+rVV10": -1.0, "rev-vdW-DF2": -0.84}, {"member": "In_Pt", "note": "HSE06's gap is 1.98 eV.", "HSE06": -1.16, "screened hybrid": -1.09, "r²SCAN+rVV10": -1.03, "rev-vdW-DF2": -0.91}, {"member": "Sn_Pt", "note": "No such level was found in or near the gap."}, {"member": "Sb_Pt", "note": "HSE06's gap is 1.98 eV.", "HSE06": 0.09, "screened hybrid": 0.1, "r²SCAN+rVV10": 0.05, "rev-vdW-DF2": -0.04}, {"member": "La_Pt", "note": "HSE06's gap is 1.98 eV.", "HSE06": -0.86, "screened hybrid": -0.76, "r²SCAN+rVV10": -0.71, "rev-vdW-DF2": -0.63}, {"member": "Lu_Pt", "note": "HSE06's gap is 1.98 eV.", "HSE06": -0.96, "screened hybrid": -0.85, "r²SCAN+rVV10": -0.79, "rev-vdW-DF2": -0.68}, {"member": "Hf_Pt", "note": "HSE06's gap is 1.98 eV.", "HSE06": -1.13, "screened hybrid": -1.02, "r²SCAN+rVV10": -0.96, "rev-vdW-DF2": -0.83}, {"member": "Ta_Pt", "note": "HSE06's gap is 1.98 eV.", "HSE06": 0.07, "screened hybrid": 0.11, "r²SCAN+rVV10": 0.08, "rev-vdW-DF2": 0.07}, {"member": "W_Pt", "note": "HSE06's gap is 1.98 eV.", "HSE06": -0.32, "screened hybrid": -0.24, "r²SCAN+rVV10": -0.2, "rev-vdW-DF2": -0.04}, {"member": "Re_Pt", "note": "HSE06's gap is 1.98 eV.", "HSE06": -1.01, "screened hybrid": -0.89, "r²SCAN+rVV10": -0.82, "rev-vdW-DF2": -0.52}, {"member": "Os_Pt", "note": "HSE06's gap is 1.98 eV.", "HSE06": -0.93, "screened hybrid": -0.76, "r²SCAN+rVV10": -0.7, "rev-vdW-DF2": -0.63}, {"member": "Ir_Pt", "note": "HSE06's gap is 1.98 eV. At the charge +1, r²SCAN+rVV10 has another shape or spin than HSE06, and rev-vdW-DF2 starts from that.", "HSE06": -1.19, "screened hybrid": -1.1, "r²SCAN+rVV10": -1.03, "rev-vdW-DF2": -0.9}, {"member": "Au_Pt", "note": "HSE06's gap is 1.98 eV.", "HSE06": -0.47, "screened hybrid": -0.41, "r²SCAN+rVV10": -0.41, "rev-vdW-DF2": -0.34}, {"member": "Pb_Pt", "note": "No such level was found in or near the gap."}, {"member": "Bi_Pt", "note": "HSE06's gap is 1.98 eV.", "HSE06": -0.5, "screened hybrid": -0.44, "r²SCAN+rVV10": -0.46, "rev-vdW-DF2": -0.45}], "agreement": {"margin": 0.1, "all methods": {"on_each_member's_sign": {"agree": 32, "disagree": 0, "too_close_to_tell": 5}, "on_each_pair's_order": {"agree": 402, "disagree": 31, "too_close_to_tell": 233}}, "screened hybrid against HSE06": {"on_each_member's_sign": {"agree": 34, "disagree": 0, "too_close_to_tell": 3}, "on_each_pair's_order": {"agree": 468, "disagree": 6, "too_close_to_tell": 192}, "mean_difference": 0.0657, "mean_absolute_difference_as_percent_of_the_mean_size": 10.5, "mean_absolute_difference_in_changes_between_members_as_percent_of_their_mean_size": 18.0}, "r²SCAN+rVV10 against HSE06": {"on_each_member's_sign": {"agree": 33, "disagree": 0, "too_close_to_tell": 3}, "on_each_pair's_order": {"agree": 416, "disagree": 11, "too_close_to_tell": 203}, "mean_difference": 0.104, "mean_absolute_difference_as_percent_of_the_mean_size": 16.0, "mean_absolute_difference_in_changes_between_members_as_percent_of_their_mean_size": 27.1}, "rev-vdW-DF2 against HSE06": {"on_each_member's_sign": {"agree": 31, "disagree": 0, "too_close_to_tell": 5}, "on_each_pair's_order": {"agree": 381, "disagree": 21, "too_close_to_tell": 228}, "mean_difference": 0.212, "mean_absolute_difference_as_percent_of_the_mean_size": 28.9, "mean_absolute_difference_in_changes_between_members_as_percent_of_their_mean_size": 44.3}}}, {"quantity": "the (0/-1) level, in eV above the middle of each method's own gap", "methods_and_checks": ["Plane-wave DFT, of single defects or pairs in free-standing monolayers, in cells of 72 to 252 sites at Γ, with no spin–orbit coupling. Each charge's lowest shape and spin was searched for, and charged cells are corrected to a lone defect. HSE06, r²SCAN+rVV10 and rev-vdW-DF2 are relaxed on their own lattices. The screened hybrid, whose exact exchange follows the sheet's screening, is a single point on HSE06's structure. X_Y is X on a site of Y, v a vacancy, ad an adatom and i an interstitial. The levels missed their lab check, by about 15% of the gap against 12 that were measured on substrates, and ordered those no better than chance. HSE06's type of doping was right in 24 of 26 cases. No formation energy was checked against a measurement."], "members": [{"member": "v_Pt", "note": "HSE06's gap is 1.98 eV.", "HSE06": 0.69, "screened hybrid": 0.65, "r²SCAN+rVV10": 0.61, "rev-vdW-DF2": 0.64}, {"member": "Li_Pt", "note": "HSE06's gap is 1.98 eV.", "HSE06": 0.08, "screened hybrid": 0.03, "r²SCAN+rVV10": -0.04, "rev-vdW-DF2": 0.03}, {"member": "Na_Pt", "note": "HSE06's gap is 1.98 eV.", "HSE06": -0.16, "screened hybrid": -0.01, "r²SCAN+rVV10": 0.05, "rev-vdW-DF2": 0.18}, {"member": "Mg_Pt", "note": "HSE06's gap is 1.98 eV.", "HSE06": -0.22, "screened hybrid": -0.15, "r²SCAN+rVV10": -0.08, "rev-vdW-DF2": 0.01}, {"member": "Al_Pt", "note": "HSE06's gap is 1.98 eV.", "HSE06": -0.51, "screened hybrid": -0.42, "r²SCAN+rVV10": -0.34, "rev-vdW-DF2": -0.22}, {"member": "Si_Pt", "note": "HSE06's gap is 1.98 eV. The defect overlaps its images, so this value depends on the cell's size.", "HSE06": 1.27, "screened hybrid": 1.24}, {"member": "P_Pt", "note": "HSE06's gap is 1.98 eV.", "HSE06": 0.91, "screened hybrid": 0.97, "r²SCAN+rVV10": 0.91, "rev-vdW-DF2": 0.81}, {"member": "Ca_Pt", "note": "HSE06's gap is 1.98 eV.", "HSE06": -0.01, "screened hybrid": 0.12, "r²SCAN+rVV10": 0.18, "rev-vdW-DF2": 0.26}, {"member": "Sc_Pt", "note": "HSE06's gap is 1.98 eV.", "HSE06": -0.25, "screened hybrid": -0.1, "r²SCAN+rVV10": -0.03, "rev-vdW-DF2": 0.08}, {"member": "Ti_Pt", "note": "HSE06's gap is 1.98 eV.", "HSE06": 0.69, "screened hybrid": 0.91, "r²SCAN+rVV10": 0.93, "rev-vdW-DF2": 0.89}, {"member": "V_Pt", "note": "HSE06's gap is 1.98 eV.", "HSE06": -0.08, "screened hybrid": 0.21, "r²SCAN+rVV10": 0.35, "rev-vdW-DF2": 0.62}, {"member": "Cr_Pt", "note": "HSE06's gap is 1.98 eV. ", "HSE06": -0.36, "screened hybrid": -0.25, "r²SCAN+rVV10": -0.19, "rev-vdW-DF2": 0.0}, {"member": "Mn_Pt", "note": "HSE06's gap is 1.98 eV.", "HSE06": 0.39, "screened hybrid": 0.63, "r²SCAN+rVV10": 0.72, "rev-vdW-DF2": 0.88}, {"member": "Fe_Pt", "note": "HSE06's gap is 1.98 eV. At the charge -1, r²SCAN+rVV10 has another shape or spin than HSE06, and rev-vdW-DF2 starts from that.", "HSE06": 0.03, "screened hybrid": 0.3, "r²SCAN+rVV10": 0.47, "rev-vdW-DF2": 0.35}, {"member": "Co_Pt", "note": "HSE06's gap is 1.98 eV.", "HSE06": -0.08, "screened hybrid": -0.1, "r²SCAN+rVV10": -0.13, "rev-vdW-DF2": -0.12}, {"member": "Ni_Pt", "note": "HSE06's gap is 1.98 eV.", "HSE06": 0.32, "screened hybrid": 0.56, "r²SCAN+rVV10": 0.63, "rev-vdW-DF2": 0.76}, {"member": "Cu_Pt", "note": "HSE06's gap is 1.98 eV.", "HSE06": -0.02, "screened hybrid": 0.11, "r²SCAN+rVV10": 0.15, "rev-vdW-DF2": 0.29}, {"member": "Zn_Pt", "note": "HSE06's gap is 1.98 eV. At the charge 0, r²SCAN+rVV10 has another shape or spin than HSE06, and rev-vdW-DF2 starts from that.", "HSE06": -0.1, "screened hybrid": -0.06, "r²SCAN+rVV10": -0.08, "rev-vdW-DF2": -0.01}, {"member": "Ga_Pt", "note": "HSE06's gap is 1.98 eV.", "HSE06": -0.44, "screened hybrid": -0.37, "r²SCAN+rVV10": -0.34, "rev-vdW-DF2": -0.22}, {"member": "Ge_Pt", "note": "HSE06's gap is 1.98 eV.", "HSE06": 1.26, "screened hybrid": 1.21, "r²SCAN+rVV10": 1.1}, {"member": "As_Pt", "note": "HSE06's gap is 1.98 eV.", "HSE06": 0.71, "screened hybrid": 0.76, "r²SCAN+rVV10": 0.72, "rev-vdW-DF2": 0.63}, {"member": "Se_Pt", "note": "No such level was found in or near the gap."}, {"member": "Y_Pt", "note": "HSE06's gap is 1.98 eV.", "HSE06": -0.17, "screened hybrid": -0.02, "r²SCAN+rVV10": 0.04, "rev-vdW-DF2": 0.15}, {"member": "Zr_Pt", "note": "HSE06's gap is 1.98 eV.", "HSE06": 1.1, "screened hybrid": 1.11, "r²SCAN+rVV10": 1.05}, {"member": "Nb_Pt", "note": "HSE06's gap is 1.98 eV. At the charge -1, r²SCAN+rVV10 has another shape or spin than HSE06, and rev-vdW-DF2 starts from that.", "HSE06": 0.95, "screened hybrid": 0.96, "r²SCAN+rVV10": 0.92, "rev-vdW-DF2": 0.86}, {"member": "Mo_Pt", "note": "HSE06's gap is 1.98 eV.", "HSE06": 0.21, "screened hybrid": 0.31, "r²SCAN+rVV10": 0.37, "rev-vdW-DF2": 0.58}, {"member": "Ru_Pt", "note": "HSE06's gap is 1.98 eV.", "HSE06": -0.03, "screened hybrid": 0.14, "r²SCAN+rVV10": 0.19, "rev-vdW-DF2": 0.25}, {"member": "Rh_Pt", "note": "HSE06's gap is 1.98 eV.", "HSE06": -0.44, "screened hybrid": -0.34, "r²SCAN+rVV10": -0.26, "rev-vdW-DF2": -0.16}, {"member": "Pd_Pt", "note": "HSE06's gap is 1.98 eV.", "HSE06": 0.89, "screened hybrid": 0.94, "r²SCAN+rVV10": 0.91, "rev-vdW-DF2": 0.9}, {"member": "Ag_Pt", "note": "HSE06's gap is 1.98 eV. At the charge -1, r²SCAN+rVV10 has another shape or spin than HSE06, and rev-vdW-DF2 starts from that.", "HSE06": 0.12, "screened hybrid": 0.24, "r²SCAN+rVV10": 0.25, "rev-vdW-DF2": 0.34}, {"member": "Cd_Pt", "note": "HSE06's gap is 1.98 eV.", "HSE06": -0.06, "screened hybrid": -0.04, "r²SCAN+rVV10": -0.05, "rev-vdW-DF2": 0.02}, {"member": "In_Pt", "note": "HSE06's gap is 1.98 eV.", "HSE06": -0.46, "screened hybrid": -0.37, "r²SCAN+rVV10": -0.3, "rev-vdW-DF2": -0.18}, {"member": "Sn_Pt", "note": "HSE06's gap is 1.98 eV.", "HSE06": 1.26, "screened hybrid": 1.22, "r²SCAN+rVV10": 1.11}, {"member": "Sb_Pt", "note": "HSE06's gap is 1.98 eV.", "HSE06": 0.95, "screened hybrid": 0.99, "r²SCAN+rVV10": 0.9, "rev-vdW-DF2": 0.79}, {"member": "La_Pt", "note": "HSE06's gap is 1.98 eV.", "HSE06": -0.1, "screened hybrid": 0.03, "r²SCAN+rVV10": 0.08, "rev-vdW-DF2": 0.19}, {"member": "Lu_Pt", "note": "HSE06's gap is 1.98 eV.", "HSE06": -0.19, "screened hybrid": -0.04, "r²SCAN+rVV10": 0.03, "rev-vdW-DF2": 0.14}, {"member": "Hf_Pt", "note": "HSE06's gap is 1.98 eV.", "HSE06": 1.14, "screened hybrid": 1.15, "r²SCAN+rVV10": 1.08}, {"member": "Ta_Pt", "note": "HSE06's gap is 1.98 eV. At the charge -1, r²SCAN+rVV10 has another shape or spin than HSE06, and rev-vdW-DF2 starts from that.", "HSE06": 0.95, "screened hybrid": 0.96, "r²SCAN+rVV10": 0.9, "rev-vdW-DF2": 0.85}, {"member": "W_Pt", "note": "HSE06's gap is 1.98 eV.", "HSE06": 0.53, "screened hybrid": 0.6, "r²SCAN+rVV10": 0.61, "rev-vdW-DF2": 0.72}, {"member": "Re_Pt", "note": "HSE06's gap is 1.98 eV.", "HSE06": 0.93, "screened hybrid": 0.97, "r²SCAN+rVV10": 0.9, "rev-vdW-DF2": 0.72}, {"member": "Os_Pt", "note": "HSE06's gap is 1.98 eV.", "HSE06": 0.2, "screened hybrid": 0.3, "r²SCAN+rVV10": 0.31, "rev-vdW-DF2": 0.3}, {"member": "Ir_Pt", "note": "HSE06's gap is 1.98 eV.", "HSE06": -0.39, "screened hybrid": -0.26, "r²SCAN+rVV10": -0.21, "rev-vdW-DF2": -0.13}, {"member": "Au_Pt", "note": "HSE06's gap is 1.98 eV.", "HSE06": 0.36, "screened hybrid": 0.47, "r²SCAN+rVV10": 0.47, "rev-vdW-DF2": 0.46}, {"member": "Pb_Pt", "note": "HSE06's gap is 1.98 eV.", "HSE06": 0.95, "screened hybrid": 0.97, "r²SCAN+rVV10": 0.91, "rev-vdW-DF2": 0.84}, {"member": "Bi_Pt", "note": "HSE06's gap is 1.98 eV.", "HSE06": 0.49, "screened hybrid": 0.57, "r²SCAN+rVV10": 0.54, "rev-vdW-DF2": 0.5}], "agreement": {"margin": 0.1, "all methods": {"on_each_member's_sign": {"agree": 28, "disagree": 3, "too_close_to_tell": 13}, "on_each_pair's_order": {"agree": 737, "disagree": 27, "too_close_to_tell": 182}}, "screened hybrid against HSE06": {"on_each_member's_sign": {"agree": 30, "disagree": 0, "too_close_to_tell": 14}, "on_each_pair's_order": {"agree": 796, "disagree": 2, "too_close_to_tell": 148}, "mean_difference": 0.0861, "mean_absolute_difference_as_percent_of_the_mean_size": 19.8, "mean_absolute_difference_in_changes_between_members_as_percent_of_their_mean_size": 15.1}, "r²SCAN+rVV10 against HSE06": {"on_each_member's_sign": {"agree": 28, "disagree": 0, "too_close_to_tell": 15}, "on_each_pair's_order": {"agree": 743, "disagree": 7, "too_close_to_tell": 153}, "mean_difference": 0.1, "mean_absolute_difference_as_percent_of_the_mean_size": 29.9, "mean_absolute_difference_in_changes_between_members_as_percent_of_their_mean_size": 26.5}, "rev-vdW-DF2 against HSE06": {"on_each_member's_sign": {"agree": 23, "disagree": 3, "too_close_to_tell": 13}, "on_each_pair's_order": {"agree": 547, "disagree": 26, "too_close_to_tell": 168}, "mean_difference": 0.172, "mean_absolute_difference_as_percent_of_the_mean_size": 56.4, "mean_absolute_difference_in_changes_between_members_as_percent_of_their_mean_size": 42.5}}}]}